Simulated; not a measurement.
{"formula": "Rb6NbP4", "space_group": "P6_3mc", "property": "band gap", "method": {"name": "HSE06, without phonons or spin–orbit coupling", "program": "dft", "known_error": "In our tests HSE06 and r²SCAN disagreed on which magnets are half-metals, as on Co₂MnSi and Co₂FeSi, and we have no test of one spin's gap against measurement."}, "notes": ["HSE06 exaggerates a metal's splitting of the spins, and can make a half-metal of one that really has no such gap, or no moments.", "An atomic sphere holds only a third to three quarters of a 4d or 5d ion's spin.", "The remaining notes are on the crystal's structure and ground state.", "r²SCAN+rVV10 can give a metal moments that are too large, or that the real one lacks, and can choose the wrong order."], "structure": {"cell": {"a": 10.453, "c": 8.319}, "sites": [["Rb", "6c", 0.1447, 0.8553, 0], ["Rb", "6c", 0.4668, 0.5332, 0.3117], ["Nb", "2b", "1/3", "2/3", 0.7058], ["P", "2b", "1/3", "2/3", 0.9926], ["P", "6c", 0.2067, 0.7933, 0.6158]], "relaxed_in": "r²SCAN+rVV10", "starting_structure": "a calculated one from the Alexandria database"}, "values": {"band_gap_eV": 0.0, "gap_of_one_spin_eV": 1.66, "sizes_of_the_largest_moments_within_atomic_spheres_μB": {"P": 0.16, "Nb": 0.11}}, "ground_state": {"method": "r²SCAN+rVV10", "program": "dft", "energy_above_hull_meV_per_atom": 34, "band_gap_eV": 0.0, "magnetic_order": "ferromagnetic", "kind_of_order_is_decided_in_this_method": false}, "notes_on_the_results": {"notes": ["It is a half-metal in HSE06: the majority spin has a gap of 1.66 eV, with the Fermi level about 0.2 eV above the gap's lower edge.", "In r²SCAN+rVV10 it is a half-metal too.", "The remaining notes are on the crystal's structure and ground state.", "The ground state's Fermi level lies about 0.2 eV below a gap of about 0.9 eV, with 2 holes between them for every 22 atoms."]}, "run_times": {"this_property": ["HSE06 single point with band energies (22 atoms, 3×3×3 k-mesh, bands at 8 k-points, spin-polarised): 3.9 min on 32 vCPUs (Intel Xeon)."]}}